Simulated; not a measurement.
{"formula": "ScMg2Zn3", "space_group": "P-3m1", "property": "optical response and colour of a metal", "method": {"name": "r²SCAN", "program": "dft", "known_error": "In our tests on 21 metals, its reflectance near 633 nm missed the measured one by 4 percentage points in the median, but by 19 to 28 in copper, TiN and AuAl₂, and in an earlier test by 38 in VN."}, "notes": ["The spectrum is that of independent particles, without local fields or spin–orbit coupling. The free electrons' damping isn't calculated, but taken as 0.1 eV. The transitions between bands are smeared by 0.1 eV, and their lifetimes, which would smooth peaks and dips, are left out.", "A reflectance is a flat surface's at normal incidence, and the colour is that of its mirror reflection in daylight. They and ε are means over polarisations. The film is free-standing and has that mean ε, and the sunlight is AM1.5G. The sphere is far smaller than the wavelength, and a value for a range is a mean over photon energy. The dip is the lowest clear local minimum from 390 to 750 nm, and its place is only rough.", "The lowest plasmon is taken as the first energy at which ε₁ rises through zero with an ε₂ under 2, or under 5 if that zero is sharp. The strongest peak of energy loss can lie far higher. Over 8 eV ε₁ often grazes zero, so the plasmon can be many eV wide, and another zero could have counted. Its energy hasn't been tested against measurement."], "structure": {"cell": {"a": 4.608, "c": 11.396}, "sites": [["Sc", "2d", "1/3", "2/3", 0.1607], ["Mg", "1a", 0, 0, 0], ["Mg", "1b", 0, 0, 0.5], ["Mg", "2d", "1/3", "2/3", 0.6667], ["Zn", "2c", 0, 0, 0.2508], ["Zn", "2d", "1/3", "2/3", 0.4114], ["Zn", "2d", "1/3", "2/3", 0.915]], "relaxed_in": "r²SCAN", "starting_structure": "a calculated one from the Alexandria database"}, "values": {"unscreened_plasma_energy_of_free_electrons_eV": 4.8, "least_unscreened_plasma_energy_over_polarisations_eV": 4.27, "polarisation_of_plasmon_and_onset": "across c", "lowest_plasmon_eV": 12.75, "interband_onset_eV": null, "reflectance_percent": {"450 nm": 55, "550 nm": 57, "633 nm": 62, "650 nm": 63}, "permittivity_at_633_nm": {"ε1": -8.3, "ε2": 18}, "dip_in_reflectance": {"wavelength_nm": 500, "reflectance_percent": 54}, "interband_ε2": {"0.5 eV": 78, "0.75 eV": 69, "1 eV": 56, "1.25 eV": 36, "1.5 eV": 22, "2 eV": 17, "3 eV": 18, "5 eV": 5.5}, "plasmonic_quality_−ε1/ε2_at_633_nm": 0.46, "colour_CIELAB": {"L*": 81, "a*": 4, "b*": 3, "C*": 5}, "sunlight_absorbed_by_an_opaque_piece_percent": 32, "daylight_through_a_10_nm_film_percent": 26, "width_of_hyperbolic_range_eV": 0.0, "absorption_of_a_small_sphere_in_water_um2_per_um3": {"400 to 700 nm": 15, "700 to 1350 nm": 3.9}, "mean_interband_ε2_from_800_to_2500_nm": 51}, "ground_state": {"method": "r²SCAN", "program": "dft", "energy_above_hull_meV_per_atom": 23, "magnetic_order": "none"}, "notes_on_the_results": {"notes": ["The free electrons' plasma energy is 4.80 eV (5.0 across c and 4.3 along c). The plasmon is given for light polarised across c, where the crystal conducts best. With the transitions between bands, the lowest plasmon lies at 12.75 eV, where that polarisation's ε₁ rises through zero and ε₂, with the free electrons' part, is 0.35.", "For light polarised across c, the ε₂ of the transitions between bands is already over 1 at 0.3 eV, the lowest energy that is looked at, so no onset is given. A clear window, in which it stays under 1 just above the plasmon, is looked for only where the plasmon lies under 5 eV.", "At 633 nm, depending on the polarisation, it reflects 63% across c and 61% along c, a contrast of 2 points.", "The absorption of a small sphere of it in water has no strong, clear peak between 0.5 and 5 eV, but rises to 86 μm² per μm³ by 5 eV. The sphere's plasmon needs ε₁ near −3.5 and a small ε₂."]}, "run_times": {"this_property": ["r²SCAN single point with independent-particle optics (12 atoms, 400 k-points, 141 bands, k·p interpolation between the k-points): 88 s on 4 vCPUs (AMD EPYC)."]}}